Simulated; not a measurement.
{"material": "amorphous SiO₂/largely crystalline HfO₂ with an oxide layer of 50% Mg and 50% Tm, at 3.6×10¹⁴ cations/cm²", "family": "thinner and thicker dipole layers between amorphous silica and largely crystalline hafnia", "design": {"dopant": "Mg", "codopant": "Tm", "share": 50, "cations": 4}, "added_cations_1e14_per_cm2": {"Mg": 1.81, "Tm": 1.81}, "method": "Learned potentials made this structure. NEP89 quenched the two films, and PET-MAD relaxed them, and then, with every mass set to 25 u, melted the middle of the stack at 5000 K, held it at 3200 K for 4.5 ps, cooled it to 1400 K in 9 ps and then to 100 K, and relaxed it. r²SCAN in our DFT code at 500 eV (PAW, Γ point, dipole correction) then relaxed it for up to 12 steps, towards 0.12 eV/Å. Atoms tagged 0 stayed where the potentials put them, and those tagged 2 moved as one body. The undoped stacks' and crystalline oxides' values were calculated beforehand in our DFT code, with the same PAW files. A threshold shift is the vacuum step of a blank, which is the same stack with a layer of HfO₂, less this stack's. The learned potential is poor for open 4f shells, so it melted Lu in place of Tm, and only the DFT relaxation tells the two apart. There Tm is trivalent, with its 4f electrons held in the core, so their levels are left out of the gap. The blank's layer has as many cations as this one. What HSE06 adds to the blank is taken from a blank with eight. No cell was tested for whether bonds still join the silica to the hafnia.", "check_against_measurements": "At this dose the method failed its check. With La, Al and Y, mean shifts from the blank were 0.165 V off, where predicting no shift gives 0.166, though the three came out in the measured order. From the stack with no layer, which wasn't the check's zero, they were 0.05 V off. The measured values were interpolated or scaled from other doses, and the other elements and quantities are unchecked at this one. Measured with Mg alone, in other stacks: −0.2 V (Ritzenthaler et al., ICICDT 2015) and −0.5 V (Sato et al., VLSI Symposium 2008), both at unknown doses. No measured shift was compared for Tm.", "limits": "There is no silicon channel, gate metal or fixed charge, and the layer was put at the interface by hand. The potentials have no explicit long-range electrostatics. PET-MAD's energies favour large dipoles more than r²SCAN's do, so it probably exaggerates differences between layers. The slab's free faces can set its gap. The melt's height is fixed by an assumed volume for each oxide, which the added thickness mostly repeats.", "note": "This is one small glass. Its step scatters from glass to glass by 0.6 to 1.2 V, depending on the layer, so only the mean of many is a prediction. A state's shares are as our DFT code divides it among the atoms, and another division would give other shares.", "caution": "Some of these results are doubtful; see the notes after them.", "zero_of_the_shifts": "The blank only adds HfO₂ to HfO₂, which should shift nothing, yet its vacuum step lies 0.21 ± 0.05 V from that of the stack with no layer, for an unknown cause. So the zero of these shifts is unsure by about that much, and those from the blank were mostly more negative than the measured ones.", "threshold_shift_of_all_cells_V": {"mean": -0.26, "standard_error": 0.084, "cells": 127, "mean_from_the_stack_with_no_layer": -0.047}, "r2SCAN": {"vacuum_step_hafnia_less_silica_eV": -2.158, "slab_gap_eV": 3.731, "highest_filled_state_shares": {"Si": 0.04, "O": 0.94, "Hf": 0.0, "Tm": 0.0, "Mg": 0.02}, "lowest_empty_state_shares": {"Si": 0.0, "O": 0.38, "Hf": 0.62, "Tm": 0.0, "Mg": 0.0}, "threshold_shift_V": 0.333, "largest_force_left_eV_per_angstrom": 0.087, "dopants": {"Mg": {"effective_coordination_number": 3.5, "oxygen_bond_angstrom": 1.955, "share_of_its_oxygens_on_Si": 1.0, "share_of_its_oxygens_on_Hf": 0.12}, "Tm": {"effective_coordination_number": 4.25, "oxygen_bond_angstrom": 2.166, "share_of_its_oxygens_on_Si": 0.9, "share_of_its_oxygens_on_Hf": 0.2}}, "Si_O_Si_bridges": 41, "oxygens_on_one_Si": 14, "O_O_bonds": 0}, "structure_from_the_learned_potentials": {"cell_angstrom": [10.5, 10.5, 28.0], "elements": "Si O Si O O O O O O Si O O Si O O O Si O O O Si O O O Si O O O O O Si O Si Si Si Si Si Si O O O O O Si Si O O O Si O O Si O Si Si O O Si O Si O O O O Si O O O O O Si O O Hf O O O O O O O O Hf Hf O Hf O O Hf O O O O O O O O O Hf Hf Hf Hf Hf Hf Hf O Hf O O O O O Hf Hf Hf Hf O O O Hf O O O Hf O O O Hf O O O O O Hf Hf O O O O Hf O Hf O O O O O Tm Mg Mg Tm O O", "tags": "001010011000010001111111000001010000111000110110110101100110010001101110211221221112112121212112221212111221111211212211222211222212122112121221111111111", "positions_angstrom": [[4.132, 8.754, 6.084], [2.688, 8.373, 5.383], [0.13, 6.4, 14.198], [7.721, 10.191, 6.446], [8.67, 9.14, 14.521], [3.812, 10.216, 6.692], [1.936, 1.716, 6.203], [4.1, 3.21, 10.274], [5.886, 9.539, 14.615], [5.612, 3.394, 6.796], [0.353, 2.418, 8.293], [10.269, 0.332, 6.799], [8.254, 7.881, 8.62], [9.543, 2.65, 10.501], [8.756, 3.938, 8.055], [3.432, 5.638, 8.503], [9.342, 2.672, 8.886], [1.622, 2.796, 10.463], [2.323, 4.756, 12.35], [7.853, 2.797, 13.29], [3.52, 8.388, 11.308], [6.747, 3.634, 10.815], [6.684, 5.117, 12.828], [1.571, 6.348, 10.305], [0.407, 1.832, 6.754], [3.043, 1.366, 8.472], [9.001, 9.326, 8.603], [4.945, 4.82, 6.373], [0.233, 7.231, 5.704], [0.656, 6.798, 12.735], [9.237, 6.753, 6.143], [3.53, 7.986, 9.75], [8.638, 3.799, 6.428], [2.546, 6.866, 9.128], [3.883, 5.871, 6.948], [1.753, 7.31, 6.23], [1.93, 6.192, 11.904], [6.706, 3.527, 12.455], [5.849, 1.264, 10.209], [9.83, 2.774, 5.927], [2.514, 5.866, 6.052], [5.71, 3.415, 8.401], [2.559, 2.84, 14.012], [1.077, 3.505, 14.144], [7.04, 8.724, 6.226], [3.278, 7.077, 12.21], [3.121, 0.314, 13.572], [8.46, 1.379, 8.408], [5.702, 2.818, 9.888], [5.316, 2.713, 12.778], [4.424, 7.41, 6.972], [7.247, 9.115, 13.817], [5.634, 8.903, 5.422], [7.363, 6.035, 13.963], [0.355, 2.458, 11.446], [9.16, 6.843, 7.766], [8.917, 5.226, 5.715], [2.961, 2.083, 9.926], [7.872, 7.444, 10.084], [3.354, 1.25, 6.904], [6.888, 8.104, 7.748], [5.432, 1.606, 15.604], [7.098, 3.296, 6.131], [4.581, 2.198, 6.392], [8.854, 0.055, 7.558], [0.773, 0.978, 12.062], [0.183, 3.41, 12.73], [1.863, 7.658, 7.85], [6.977, 7.505, 13.366], [2.19, 9.287, 11.626], [2.227, 0.271, 12.224], [8.114, 7.74, 5.48], [9.138, 1.535, 22.563], [6.697, 1.351, 17.16], [7.928, 5.105, 18.913], [6.329, 1.533, 22.613], [9.139, 5.037, 22.561], [5.046, 4.913, 17.77], [1.399, 3.284, 20.802], [3.894, 8.534, 22.564], [3.023, 8.684, 18.81], [1.292, 7.089, 17.919], [9.988, 6.472, 18.636], [10.433, 10.282, 22.19], [7.92, 1.472, 18.991], [3.797, 3.34, 18.375], [3.889, 1.54, 22.559], [3.142, 10.229, 16.527], [7.766, 1.534, 21.09], [5.206, 1.847, 18.437], [3.93, 6.783, 20.604], [3.596, 7.469, 16.4], [9.144, 8.536, 22.564], [6.966, 5.281, 15.358], [3.276, 1.041, 11.175], [3.886, 5.037, 22.565], [6.328, 5.033, 22.614], [3.924, 3.291, 20.604], [6.852, 5.897, 17.356], [5.183, 6.784, 22.19], [3.714, 6.657, 18.38], [2.517, 5.035, 21.088], [9.286, 3.186, 18.497], [8.983, 8.475, 16.357], [5.303, 8.629, 16.341], [6.649, 3.284, 20.801], [10.436, 6.784, 22.186], [0.375, 7.635, 15.266], [9.012, 6.451, 16.915], [8.168, 10.412, 16.9], [8.913, 8.45, 18.638], [9.175, 3.283, 20.607], [3.51, 1.475, 15.327], [1.764, 8.487, 16.651], [7.766, 5.034, 21.09], [3.873, 0.08, 18.533], [9.178, 10.283, 20.606], [1.079, 5.035, 22.611], [0.074, 4.63, 18.512], [9.418, 0.015, 18.506], [1.078, 1.533, 22.617], [6.335, 8.536, 22.616], [6.652, 10.283, 20.798], [5.178, 3.284, 22.188], [8.011, 2.985, 16.832], [5.595, 7.346, 18.104], [6.654, 6.786, 20.803], [5.186, 10.282, 22.188], [1.402, 10.285, 20.802], [3.928, 10.281, 20.607], [0.133, 2.696, 15.171], [9.178, 6.786, 20.604], [3.041, 2.789, 16.672], [2.521, 8.535, 21.09], [2.515, 1.535, 21.091], [2.704, 1.575, 19.033], [2.763, 5.007, 19.012], [1.405, 6.786, 20.796], [9.027, 5.896, 14.06], [10.429, 3.283, 22.19], [0.875, 5.055, 14.708], [7.77, 8.534, 21.091], [1.085, 8.533, 22.613], [7.041, 7.721, 16.167], [4.947, 9.034, 11.594], [7.245, 9.872, 12.4], [10.477, 1.657, 18.404], [5.471, 0.553, 12.138], [6.749, 8.193, 11.341], [3.588, 3.44, 12.375], [8.785, 3.589, 14.945], [5.636, 10.037, 17.65], [0.179, 9.592, 17.072]]}, "structure_after_r2SCAN": {"cell_angstrom": [10.5, 10.5, 28.0], "elements": "Si O Si O O O O O O Si O O Si O O O Si O O O Si O O O Si O O O O O Si O Si Si Si Si Si Si O O O O O Si Si O O O Si O O Si O Si Si O O Si O Si O O O O Si O O O O O Si O O Hf O O O O O O O O Hf Hf O Hf O O Hf O O O O O O O O O Hf Hf Hf Hf Hf Hf Hf O Hf O O O O O Hf Hf Hf Hf O O O Hf O O O Hf O O O Hf O O O O O Hf Hf O O O O Hf O Hf O O O O O Tm Mg Mg Tm O O", "tags": "001010011000010001111111000001010000111000110110110101100110010001101110211221221112112121212112221212111221111211212211222211222212122112121221111111111", "positions_angstrom": [[4.132, 8.754, 6.084], [2.688, 8.373, 5.383], [0.119, 6.476, 14.194], [7.721, 10.191, 6.446], [8.628, 9.213, 14.526], [3.812, 10.216, 6.692], [1.936, 1.716, 6.203], [4.091, 3.236, 10.266], [5.86, 9.592, 14.602], [5.612, 3.394, 6.796], [0.353, 2.418, 8.293], [10.269, 0.332, 6.799], [8.254, 7.881, 8.62], [9.534, 2.67, 10.5], [8.756, 3.938, 8.055], [3.432, 5.638, 8.503], [9.342, 2.672, 8.886], [1.621, 2.833, 10.47], [2.285, 4.816, 12.367], [7.841, 2.82, 13.275], [3.503, 8.429, 11.296], [6.737, 3.666, 10.81], [6.718, 5.154, 12.823], [1.56, 6.384, 10.308], [0.407, 1.832, 6.754], [3.043, 1.366, 8.472], [9.001, 9.326, 8.603], [4.945, 4.82, 6.373], [0.233, 7.231, 5.704], [0.643, 6.882, 12.735], [9.237, 6.753, 6.143], [3.535, 7.983, 9.751], [8.638, 3.799, 6.428], [2.546, 6.866, 9.128], [3.883, 5.871, 6.948], [1.753, 7.31, 6.23], [1.908, 6.254, 11.908], [6.702, 3.567, 12.445], [5.832, 1.29, 10.228], [9.83, 2.774, 5.927], [2.514, 5.866, 6.052], [5.71, 3.415, 8.401], [2.56, 2.914, 14.007], [1.077, 3.576, 14.132], [7.04, 8.724, 6.226], [3.256, 7.135, 12.222], [3.096, 0.364, 13.574], [8.46, 1.379, 8.408], [5.694, 2.839, 9.889], [5.297, 2.785, 12.776], [4.424, 7.41, 6.972], [7.217, 9.166, 13.797], [5.634, 8.903, 5.422], [7.355, 6.1, 13.954], [0.346, 2.502, 11.446], [9.16, 6.843, 7.766], [8.917, 5.226, 5.715], [2.954, 2.107, 9.917], [7.866, 7.449, 10.086], [3.354, 1.25, 6.904], [6.888, 8.104, 7.748], [5.399, 1.658, 15.62], [7.098, 3.296, 6.131], [4.581, 2.198, 6.392], [8.854, 0.055, 7.558], [0.764, 1.03, 12.073], [0.166, 3.464, 12.728], [1.863, 7.658, 7.85], [6.953, 7.56, 13.354], [2.175, 9.335, 11.604], [2.211, 0.312, 12.217], [8.114, 7.74, 5.48], [9.108, 1.598, 22.574], [6.668, 1.419, 17.172], [7.868, 5.172, 18.922], [6.299, 1.596, 22.624], [9.109, 5.1, 22.571], [5.012, 4.975, 17.76], [1.369, 3.347, 20.812], [3.864, 8.596, 22.575], [2.985, 8.749, 18.831], [1.255, 7.149, 17.922], [9.953, 6.545, 18.644], [10.403, 10.345, 22.2], [7.878, 1.538, 19.002], [3.76, 3.405, 18.375], [3.859, 1.603, 22.57], [3.116, 10.301, 16.538], [7.736, 1.597, 21.101], [5.173, 1.913, 18.449], [3.9, 6.846, 20.615], [3.553, 7.547, 16.406], [9.115, 8.598, 22.574], [6.955, 5.356, 15.351], [3.265, 1.075, 11.175], [3.856, 5.1, 22.575], [6.298, 5.096, 22.625], [3.894, 3.354, 20.615], [6.812, 5.965, 17.352], [5.153, 6.847, 22.201], [3.681, 6.719, 18.38], [2.488, 5.098, 21.099], [9.247, 3.245, 18.505], [8.934, 8.544, 16.349], [5.26, 8.707, 16.335], [6.619, 3.347, 20.811], [10.406, 6.847, 22.196], [0.359, 7.705, 15.268], [8.984, 6.521, 16.922], [8.131, 10.475, 16.909], [8.833, 8.506, 18.664], [9.145, 3.346, 20.617], [3.476, 1.546, 15.325], [1.728, 8.552, 16.656], [7.736, 5.097, 21.1], [3.848, 0.149, 18.539], [9.148, 10.346, 20.617], [1.049, 5.098, 22.622], [0.014, 4.704, 18.569], [9.374, 0.067, 18.518], [1.049, 1.596, 22.628], [6.305, 8.598, 22.626], [6.622, 10.346, 20.808], [5.148, 3.347, 22.198], [7.991, 3.045, 16.824], [5.555, 7.415, 18.098], [6.624, 6.848, 20.814], [5.156, 10.345, 22.199], [1.372, 10.348, 20.812], [3.899, 10.344, 20.618], [0.141, 2.764, 15.169], [9.149, 6.848, 20.614], [3.013, 2.852, 16.676], [2.491, 8.598, 21.101], [2.485, 1.598, 21.101], [2.678, 1.638, 19.042], [2.735, 5.07, 19.02], [1.375, 6.849, 20.806], [9.019, 5.991, 14.066], [10.399, 3.346, 22.201], [0.858, 5.127, 14.699], [7.741, 8.597, 21.102], [1.056, 8.596, 22.624], [6.999, 7.789, 16.172], [4.922, 9.087, 11.583], [7.223, 9.922, 12.383], [10.425, 1.715, 18.415], [5.434, 0.602, 12.163], [6.738, 8.274, 11.296], [3.577, 3.52, 12.347], [8.784, 3.653, 14.918], [5.609, 10.098, 17.653], [0.13, 9.626, 17.115]]}, "notes_on_the_results": {"known_limit": "Where our DFT code holds a lanthanide's 4f shell in the core, it uses pslibrary's PAW files with an added f projector. That projector was set by agreement with VASP, so a repeat in VASP isn't wholly independent. "}, "run_times": ["melt and quench of 2 cells with the learned potential PET-MAD, 64 runs (153 atoms): 1,889 to 3,567 s each on 4 vCPUs (AMD EPYC, Intel Xeon).", "r²SCAN relaxation in our DFT code, 128 runs (153 atoms): 100 to 646 s each on 16 vCPUs (AMD EPYC, Intel Xeon).", "HSE06 single point in our DFT code, 4 runs (153 atoms): 414 to 759 s each on 16 vCPUs (AMD EPYC)."]}